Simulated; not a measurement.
{"formula": "Sr6PN2F3", "space_group": "C2/m", "property": "point defect", "of": {"defect": "N vacancy"}, "method": {"name": "r²SCAN supercell at one k-point, searched from several starting structures in PBEsol, corrected for its size, and set against HSE06's band edges", "program": "VASP 6.6.1, with our DFT code for the band edges and the permittivity, and pydefect 0.10.1 for the correction", "known_error": "Seven anion vacancies' levels were 0.6 eV from measured ones on average; formation energies were 0.5 eV off for Schottky and Frenkel pairs, nearly all in halides, and a like calculation of neutral oxygen vacancies was 0.8 eV off."}, "notes": ["Only the nearest neighbours are listed, so longer bonds may be left out.", "The remaining notes are on the crystal's structure and ground state.", "The gap in r²SCAN is typically 20 to 30% too narrow, by our tests."], "caution": "Some of these results are doubtful; see the notes after them.", "structure": {"cell": {"a": 6.83, "b": 12.098, "c": 6.581, "beta": 106.78}, "sites": [["Sr", "4i", 0.3114, 0, 0.7759], ["Sr", "8j", 0.2442, 0.1848, 0.2261], ["P", "2a", 0, 0, 0], ["N", "4g", 0, 0.3345, 0], ["F", "2d", 0, 0.5, 0.5], ["F", "4h", 0, 0.1994, 0.5]], "relaxed_in": "r²SCAN", "starting_structure": "a calculated one from the Alexandria database"}, "values": {"stable_charges": null, "transition_levels": null, "formation_energy_with_fermi_level_at_valence_band_top_eV": null, "formation_energy_with_fermi_level_in_mid_gap_eV": null}, "ground_state": {"method": "r²SCAN", "program": "our DFT code", "energy_above_hull_meV_per_atom": 91, "magnetic_order": "none"}, "notes_on_the_results": {"notes": ["By its imaginary polar vibration the perfect crystal would distort at 0 K, and these numbers are for the undistorted form.", "Charges from +3 to +1 were calculated, in a supercell of 48 atoms whose images lie 10.2 Å apart. There, at one mean-value k-point, away from Γ, VASP relaxed seven defect structures with PBEsol, and then, with r²SCAN, the best at each charge that the defect held. A relaxation stops, often at its first step in the second functional, once it is predicted to gain under 4 meV more in the first or 8 meV in the second, and that gain is counted. One that runs out of steps may have up to 50 meV left. The size correction (after Kumagai and Oba) uses a static permittivity taken as 26 to 142 by axis. In our DFT code's perturbation theory with r²SCAN a polar vibration is imaginary, at 74i cm⁻¹, so the crystal has no static permittivity of its own, and that vibration is taken as real and very soft.", "The band edges are HSE06's, by our DFT code, 2.0 eV apart. Aligned by the mean electrostatic potential, HSE06's valence-band top lies 0.41 eV below r²SCAN's, and its conduction-band bottom 0.08 eV above r²SCAN's, whose gap is 1.47 eV with the supercell's settings. Unless it is said below, a deep level stays put while those edges move, so its depth changes by that edge's shift.", "The defect's levels aren't settled, since the perfect crystal itself gains by the distortion that the defect sets off.", "What follows is what came out all the same, and none of it is settled. Started from the distortion around one of the defect's states, the perfect supercell falls by 0.15 eV in PBEsol, and each state's energy may hold a gain of that kind. As the Fermi level rises through the gap, the defect's charge goes from +3 to +2, then +1, then 0. (+3/+2) lies 1.16 eV above the valence-band top and 0.79 eV below the conduction-band bottom. (+2/+1) lies 1.63 eV above the valence-band top and 0.33 eV below the conduction-band bottom. (+1/0) is shallow: no deeper state of its electron was found, and a hydrogen-like model with a calculated band mass of 0.39 free-electron masses binds it by under 0.01 eV.", "At a charge of +3, one F atom nearby moves 2.0 Å towards the site, and then has 4 Sr at 2.53 to 2.64 Å, while one other F atom moves 2.0 Å towards the site. At a charge of +2, with one unpaired electron, one F atom nearby moves 2.1 Å towards the site, and then has 4 Sr at 2.54 to 2.59 Å, while one other F atom moves 2.1 Å towards the site. At a charge of +1, its 6 nearest Sr (at first 2.61 Å away) move by 0.1 to 0.4 Å outwards.", "Formation energy, not settled: −1.00 eV with the Fermi level in mid-gap (−3.94 eV at the valence-band top and 0.81 eV at the conduction-band bottom), under the conditions of growth that favour the defect most, with a chemical potential, counted from the element at 0 K, of −1.56 eV for N, in equilibrium with solid SrF₂ from the Materials Project, solid Sr₂NF (structure by analogy) and solid Sr₂N from the Materials Project. Under the conditions that favour it least, it costs 0.33 eV more. Where the energy is below zero, the defect would form until it had moved the Fermi level. These energies put the crystal 91 meV per atom above its competing phases of other formulas, so it is taken as level with them, which narrows the chemical potentials' range or fixes them.", "At a charge of +2 the defect can capture a hole from the valence-band top, which frees 1.16 eV. Its luminescence isn't settled, since its levels aren't, so these numbers are only for information. The atoms then move, by 2.0 amu^½ Å in mass-weighted distance, and give 0.32 eV to phonons, so the emission peaks at 0.84 eV. Of that relaxation, 0.22 eV is the correction for the cell's size, mostly for the ions' polarisation beyond it. The motion and its forces are only those within the cell. By the forces that set off that motion, the phonons' mean energy is 26 meV, and so the Huang–Rhys factor is 12. That makes the band 0.22 eV wide at half its height in the cold, and 0.32 eV at 300 K. The two states' parabolas cross 0.54 eV up, which is the classical barrier to capture without light. Any error in HSE06's gap passes into these energies.", "No run was made at a charge of 0, so a deeper state there isn't ruled out. No run was made at a negative charge, since the search stops where PBEsol shows no level of the defect's own for more electrons, so such a state isn't ruled out."]}, "run_times": {"this_property": ["Our DFT code, r²SCAN single point (12 atoms, 36 k-points): 12 s on 4 vCPUs (Intel Xeon).", "Our DFT code, HSE06 single point (12 atoms, 4×4×4 k-mesh): 2.1 min on 16 vCPUs (Intel Xeon).", "Our DFT code, r²SCAN single point with band energies (12 atoms, 80 k-points, bands at 4 k-points): 15 s on 4 vCPUs (Intel Xeon).", "Our DFT code, r²SCAN DFPT Γ-point phonons, permittivity and Born charges with their ground state (12 atoms, 4×4×4 k-mesh, further k-points of its own for the field's response): 51 s on 16 vCPUs (Intel Xeon).", "pydefect, finite-size charge corrections, 12 runs: 2 s each on 4 vCPUs (Intel Xeon), summing to 24 s.", "Its runs, timed or not, include those on the perfect crystal, and any on an element, but not those behind its hull of competing phases."]}}